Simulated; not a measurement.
{"formula": "Li2(BH4)(NH2)", "space_group": "R-3", "property": "electronic permittivity and Born charges", "method": {"name": "HSE06 perturbation theory, with the ions held, on the structure from r²SCAN", "program": "dft", "known_error": "In our tests of HSE06 on 19 crystals without moments, the electronic permittivity was typically 2% from the measured one, and at worst 35% too low, but no tested crystal was molecular or hydrogen-bonded."}, "notes": ["The indices and the reflectance, at normal incidence, hold well below the gap and above the vibrations, and the polarisability is by Clausius and Mossotti's relation. A single permittivity is a mean over directions, and the single index and the reflectance follow from the mean electronic permittivity. The principal indices are listed lowest first, and the birefringence is their spread.", "Tensors have x along a and y in the plane of a and b, and a Born tensor is that of the atom at its site's listed position, with a row for each direction of the field. An element's sites are numbered in the structure's order.", "The structure's stability wasn't tested in HSE06.", "The remaining notes are on the crystal's structure and ground state.", "The gap in r²SCAN is typically 20 to 30% too narrow, by our tests."], "structure": {"cell": {"a": 14.282, "c": 8.998}, "sites": [["Li", "18f", 0.0316, 0.1483, 0.0831], ["Li", "18f", 0.0455, 0.6045, 0.8872], ["B", "18f", 0.0094, 0.4198, 0.844], ["N", "18f", 0.0292, 0.1566, 0.8537], ["H", "18f", 0.0082, 0.7249, 0.8898], ["H", "18f", 0.0096, 0.5253, 0.2412], ["H", "18f", 0.0141, 0.7568, 0.4412], ["H", "18f", 0.0366, 0.1309, 0.7508], ["H", "18f", 0.0679, 0.4745, 0.946], ["H", "18f", 0.0892, 0.2357, 0.8526]], "relaxed_in": "r²SCAN", "starting_structure": "a calculated one from the Materials Project"}, "values": {"electronic_permittivity": 2.31, "refractive_index": 1.52, "principal_refractive_indices": [1.512, 1.522, 1.522], "birefringence": 0.01, "reflectance_below_the_gap": 0.042, "electronic_polarisability_Å3_per_formula_unit": 6.39, "electronic_permittivity_tensor": [[2.32, 0, 0], [0, 2.32, 0], [0, 0, 2.29]], "born_charges_e": [{"site": "Li1", "mean": 0.94, "tensor": [[0.97, -0.02, 0.01], [0, 0.97, 0.07], [-0.01, 0.1, 0.87]]}, {"site": "Li2", "mean": 0.98, "tensor": [[0.98, -0.19, -0.11], [-0.19, 0.96, -0.08], [-0.1, -0.08, 0.99]]}, {"site": "B", "mean": 0.13, "tensor": [[0.09, -0.09, 0.03], [-0.05, 0.14, -0.05], [0.05, -0.02, 0.15]]}, {"site": "N", "mean": -1.19, "tensor": [[-1.5, 0.07, -0.26], [0.04, -1.04, 0.12], [-0.22, 0.11, -1.03]]}, {"site": "H1", "mean": -0.3, "tensor": [[-0.42, -0.1, -0.14], [-0.09, -0.23, -0.1], [-0.16, -0.12, -0.25]]}, {"site": "H2", "mean": -0.3, "tensor": [[-0.24, 0.14, -0.1], [0.17, -0.38, 0.17], [-0.11, 0.12, -0.29]]}, {"site": "H3", "mean": -0.28, "tensor": [[-0.45, 0, -0.12], [-0.05, -0.15, 0.02], [-0.13, 0.05, -0.24]]}, {"site": "H4", "mean": 0.16, "tensor": [[0.3, -0.02, 0.14], [0.01, 0.22, -0.1], [0.15, -0.09, -0.03]]}, {"site": "H5", "mean": -0.3, "tensor": [[-0.16, -0.03, -0.04], [-0.07, -0.33, -0.12], [-0.06, -0.13, -0.4]]}, {"site": "H6", "mean": 0.17, "tensor": [[0.28, -0.11, 0.05], [-0.13, -0.02, 0.04], [0.02, 0.03, 0.24]]}]}, "ground_state": {"method": "r²SCAN", "program": "dft", "energy_above_hull_meV_per_atom": 17, "magnetic_order": "none"}, "run_times": {"this_property": ["HSE06 single point (60 atoms, 4 k-points): 10 s on 16 vCPUs (AMD EPYC).", "HSE06 DFPT permittivity and Born charges with their ground state (60 atoms, 4 k-points, further k-points of its own for the field's response): 29 s on 16 vCPUs (AMD EPYC).", "Together these used 10 vCPU-minutes."]}}